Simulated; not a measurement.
{"formula": "PbZnP2O7", "space_group": "P2_1/c", "property": "orbital make-up of the electronic states", "method": {"name": "r²SCAN, with Löwdin's projections of the states", "program": "our DFT code", "known_error": "In our tests on 61 crystals, our DFT code and VASP agreed within 0.05 eV on a centre and 1 point on a share nine times in ten, but another choice of orbitals often changes a share by 10 to 60% of itself, and typically moves a centre by 0.1 eV, or by 0.3 for an early metal's d and 0.7 for a metal's p."}, "notes": ["Our DFT code projects the states on free atoms' orbitals, made orthogonal by Löwdin's method, and our own script averages over energy, so counts and shares are approximate.", "A shell's centre is the mean energy of the middle 80% of its filled states, over all its element's atoms, and its marks are the means around their 10% and 90% points. Its count includes its share of the bonds, so a formally empty shell has one too.", "What a shell has below the lowest energy that is counted, as in the 2s bands of N, O and F, is left out, so its count can be short.", "In our tests against measurement (in arXiv:1505.05245 and arXiv:2007.11150), r²SCAN put the d states of Zn and Cd 1.6 to 3.2 eV too high.", "Energies are from the valence-band top, and states are counted down to −12 eV, or −17 for Pb 6s and Zn 3d. A shell may have gaps between its marks, so its centre is a mean and needn't be a level. Weight in a distant band can pull a mark far out, and the centre too.", "The shares of the highest filled and the lowest empty state are means over any states that are degenerate with them. Those within 0.3 eV can differ, since a flatter band nearby can outweigh that state.", "The rest of the states lies in shells that aren't named, such as most elements' outer s, or in no orbital, as between the atoms. Most metals' empty p shells aren't projected on, so their neighbours' counts and shares take in part of that weight.", "These states are calculated without spin–orbit coupling, which would split Pb 6p.", "The remaining notes are on the crystal's structure and ground state.", "The gap in r²SCAN is typically 20 to 30% too narrow, by our tests.", "With spin–orbit coupling a gap in r²SCAN is usually too narrow, so it needn't be nearer the real one than the gap without."], "caution": "The crystal's structure or ground state is in some doubt; see the notes after the results.", "values": {"filled_shells": {"Pb 6s": {"electrons_per_atom": 1.9, "centre_eV": -4.77, "lower_mark_eV": -7.7, "upper_mark_eV": -0.4}, "Pb 6p": {"electrons_per_atom": 0.8, "centre_eV": -3.75, "lower_mark_eV": -6.7, "upper_mark_eV": -1.3}, "Zn 3d": {"electrons_per_atom": 10.0, "centre_eV": -4.12, "lower_mark_eV": -5.6, "upper_mark_eV": -2.1}, "P 3p": {"electrons_per_atom": 1.1, "centre_eV": -5.52, "lower_mark_eV": -8.9, "upper_mark_eV": -2.5}, "O 2p": {"electrons_per_atom": 5.1, "centre_eV": -3.17, "lower_mark_eV": -6.9, "upper_mark_eV": -0.8}}, "shares_within_0.3_eV_of_the_valence_band_top_percent": {"O 2p": 76, "Pb 6s": 17, "Zn 3d": 3, "Pb 6p": 1, "P 3p": 1, "the rest": 2}, "shares_within_0.3_eV_of_the_conduction_band_bottom_percent": {"Pb 6p": 57, "O 2p": 8, "P 3p": 1, "the rest": 34}, "shares_of_the_highest_filled_state_percent": {"O 2p": 75, "Pb 6s": 19, "Zn 3d": 2, "P 3p": 1, "Pb 6p": 1, "the rest": 2}, "shares_of_the_lowest_empty_state_percent": {"Pb 6p": 58, "O 2p": 7, "P 3p": 1, "the rest": 34}}, "structure": {"cell": {"a": 5.331, "b": 8.298, "c": 13.917, "beta": 112.42}, "sites": [["Pb", "4e", -0.014, 0.1704, 0.2792], ["Zn", "4e", 0.2762, 0.1503, 0.6061], ["P", "4e", 0.3403, 0.6988, 0.0189], ["P", "4e", 0.415, 0.5363, 0.6639], ["O", "4e", 0.1114, 0.6864, 0.912], ["O", "4e", 0.1788, 0.562, 0.6976], ["O", "4e", 0.284, 0.5977, 0.1006], ["O", "4e", 0.3263, 0.1196, 0.7629], ["O", "4e", 0.334, 0.6151, 0.551], ["O", "4e", 0.3775, 0.1665, 0.48], ["O", "4e", 0.4764, 0.1397, 0.1528]], "relaxed_in": "r²SCAN", "starting_structure": "a measured one from the Crystallography Open Database"}, "ground_state": {"method": "r²SCAN", "program": "our DFT code", "energy_above_hull_meV_per_atom": 0, "magnetic_order": "none"}, "notes_on_the_results": {"notes": ["The remaining notes are on the crystal's structure and ground state.", "The ground state's band edges weren't searched for again with spin–orbit coupling, so its gap with that may be too wide."]}, "run_times": {"this_property": ["Our DFT code, r²SCAN single point with density of states (44 atoms, 45 k-points, 385-point k-mesh for the density of states): 1.8 min on 16 vCPUs (AMD EPYC)."]}}